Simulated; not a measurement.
{"formula": "KErO2", "space_group": "R-3m", "property": "orbital make-up of the electronic states", "method": {"name": "r²SCAN, with Löwdin's projections of the states", "program": "our DFT code", "known_error": "In our tests on 61 crystals, our DFT code and VASP agreed within 0.05 eV on a centre and 1 point on a share nine times in ten, but another choice of orbitals often changes a share by 10 to 60% of itself, and typically moves a centre by 0.1 eV, or by 0.3 for an early metal's d and 0.7 for a metal's p."}, "notes": ["Our DFT code projects the states on free atoms' orbitals, made orthogonal by Löwdin's method, and our own script averages over energy, so counts and shares are approximate.", "A shell's centre is the mean energy of the middle 80% of its filled states, over all its element's atoms, and its marks are the means around their 10% and 90% points. Its count includes its share of the bonds, so a formally empty shell has one too.", "What a shell has below the lowest energy that is counted, as in the 2s bands of N, O and F, is left out, so its count can be short.", "Energies are from the valence-band top, and states are counted down to −12 eV, or −17 for K 3p. A shell may have gaps between its marks, so its centre is a mean and needn't be a level. Weight in a distant band can pull a mark far out, and the centre too.", "The shares of the highest filled and the lowest empty state are means over any states that are degenerate with them. Those within 0.3 eV can differ, since a flatter band nearby can outweigh that state.", "The rest of the states lies in shells that aren't named, such as most elements' outer s, or in no orbital, as between the atoms. Most metals' empty p shells aren't projected on, so their neighbours' counts and shares take in part of that weight.", "The d shell of Er is wide enough to take in part of the neighbours' states, so its weight in the filled states can be too high.", "The remaining notes are on the crystal's structure and ground state.", "Er is calculated as trivalent, with its 4f electrons held in the core, so their moment and levels are left out. Its PAW file is pslibrary's, regenerated with an added f projector that was set by agreement with VASP.", "The gap in r²SCAN is usually too narrow, but the 4f levels that are left out, above all Pr's and Tb's, can really lie inside a wide gap, and make the real one narrower still."], "caution": "The crystal's structure or ground state is in some doubt; see the notes after the results.", "values": {"filled_shells": {"K 3p": {"electrons_per_atom": 6.0, "centre_eV": -12.23, "lower_mark_eV": -12.6, "upper_mark_eV": -12.0}, "Er 5d": {"electrons_per_atom": 1.2, "centre_eV": -1.69, "lower_mark_eV": -2.5, "upper_mark_eV": -0.8}, "O 2p": {"electrons_per_atom": 5.0, "centre_eV": -1.13, "lower_mark_eV": -2.2, "upper_mark_eV": -0.3}}, "shares_within_0.3_eV_of_the_valence_band_top_percent": {"O 2p": 95, "Er 5d": 1, "the rest": 4}, "shares_within_0.3_eV_of_the_conduction_band_bottom_percent": {"Er 5d": 58, "O 2p": 6, "the rest": 36}, "shares_of_the_highest_filled_state_percent": {"O 2p": 98, "the rest": 2}, "shares_of_the_lowest_empty_state_percent": {"Er 5d": 60, "O 2p": 6, "the rest": 35}}, "structure": {"cell": {"a": 3.409, "c": 18.545}, "sites": [["K", "3a", 0, 0, 0], ["Er", "3b", 0, 0, 0.5], ["O", "6c", 0, 0, 0.2282]], "relaxed_in": "r²SCAN", "starting_structure": "a calculated one from the Materials Project"}, "ground_state": {"method": "r²SCAN", "program": "our DFT code", "energy_above_hull_meV_per_atom": 0, "magnetic_order_without_4f_moments": "none"}, "notes_on_the_results": {"notes": ["The highest energy at which K 3p holds most of the states is −11.93 eV, and the next band begins 8.95 eV above that.", "The remaining notes are on the crystal's structure and ground state.", "Learned potentials relaxed some other structures of this formula and put them higher, and DFT didn't calculate them, so one may still be lower."]}, "run_times": {"this_property": ["Our DFT code, r²SCAN single point with density of states (4 atoms, 9×9×9 k-mesh, 19×19×19 k-mesh for the density of states): 20 s on 4 vCPUs (AMD EPYC)."]}}